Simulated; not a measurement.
{"formula": "La3YGe2C", "space_group": "Immm", "property": "orbital make-up of the electronic states", "method": {"name": "r²SCAN, with Löwdin's projections of the states", "program": "our DFT code", "known_error": "In our tests on 61 crystals, our DFT code and VASP agreed within 0.05 eV on a centre and 1 point on a share nine times in ten, but another choice of orbitals often changes a share by 10 to 60% of itself, and typically moves a centre by 0.1 eV, or by 0.3 for an early metal's d and 0.7 for a metal's p."}, "notes": ["Our DFT code projects the states on free atoms' orbitals, made orthogonal by Löwdin's method, and our own script averages over energy, so counts and shares are approximate.", "A shell's centre is the mean energy of the middle 80% of its filled states, over all its element's atoms, and its marks are the means around their 10% and 90% points. Its count includes its share of the bonds, so a formally empty shell has one too.", "Energies are from the Fermi level, and states are counted down to −12 eV, or −17 for La 5d, Y 4d, Ge 4s, Ge 4p and C 2p. A shell may have gaps between its marks, so its centre is a mean and needn't be a level. Weight in a distant band can pull a mark far out, and the centre too.", "Densities of states are of both spins, and are converged to about 5%, except beside narrow peaks and in dips. Those at the Fermi level are averaged over about 0.1 eV, so beside a steep edge they take in its tail.", "The rest of the states lies in shells that aren't named, such as most elements' outer s, or in no orbital, as between the atoms. Most metals' empty p shells aren't projected on, so their neighbours' counts and shares take in part of that weight.", "The d shells of La and Y are wide enough to take in part of the neighbours' states, so their weight in the filled states and at the Fermi level can be too high.", "The f shell of La is empty in the free atom, so its count is mixed in from other states, and its weight in the filled states and at the Fermi level depends much on the projection."], "structure": {"cell": {"a": 4.816, "b": 4.958, "c": 16.133}, "sites": [["La", "2a", 0, 0, 0], ["La", "4j", 0.5, 0, 0.3303], ["Y", "2c", 0.5, 0.5, 0], ["Ge", "4j", 0.5, 0, 0.1349], ["C", "2d", 0.5, 0, 0.5]], "relaxed_in": "r²SCAN", "starting_structure": "a calculated one from the Alexandria database"}, "values": {"filled_shells": {"La 5d": {"electrons_per_atom": 1.9, "centre_eV": null, "lower_mark_eV": null, "upper_mark_eV": -0.7}, "La 4f": {"electrons_per_atom": 0.2, "centre_eV": -1.34, "lower_mark_eV": -4.3, "upper_mark_eV": -0.4}, "Y 4d": {"electrons_per_atom": 1.8, "centre_eV": null, "lower_mark_eV": null, "upper_mark_eV": -0.6}, "Ge 4s": {"electrons_per_atom": 1.4, "centre_eV": -7.66, "lower_mark_eV": -7.9, "upper_mark_eV": -7.2}, "Ge 4p": {"electrons_per_atom": 3.2, "centre_eV": -1.46, "lower_mark_eV": -2.6, "upper_mark_eV": -0.7}, "C 2p": {"electrons_per_atom": 3.2, "centre_eV": -2.0, "lower_mark_eV": -3.3, "upper_mark_eV": -0.7}}, "states_at_the_fermi_level_per_eV_per_atom": 0.16, "mean_states_per_eV_per_atom_in_ranges_from_the_fermi_level": {"−1.5 to 0 eV": 0.76, "−0.3 to 0 eV": 0.26, "0 to 0.3 eV": 0.24, "0 to 1.5 eV": 0.77}, "shares_at_the_fermi_level_percent": {"La 5d": 45, "Ge 4p": 15, "C 2p": 15, "Y 4d": 13, "La 4f": 8, "the rest": 5}, "states_at_the_fermi_level_per_eV_per_atom_of_its_element": {"La 5d": 0.16, "La 4f": 0.028, "Y 4d": 0.14, "Ge 4s": 0.002, "Ge 4p": 0.084, "C 2p": 0.16}}, "ground_state": {"method": "r²SCAN", "program": "our DFT code", "energy_above_hull_meV_per_atom": 74, "magnetic_order": "none"}, "notes_on_the_results": {"notes": ["Part of La 5d lies far down, among the s bands, which pull its lower mark down to −7.2 eV, and can pull its centre too, which comes out at −2.17 eV, so neither is given as a value.", "Part of Y 4d lies far down, among the s bands, which pull its lower mark down to −8.5 eV, and can pull its centre too, which comes out at −2.38 eV, so neither is given as a value.", "Within 1.5 eV of the Fermi level the density of states, per eV and atom and averaged over about 0.1 eV, is highest (1.62) at the lower end of that range. Within 1.5 eV of the Fermi level it is lowest (0.15) at +0.05 eV."]}, "run_times": {"this_property": ["Our DFT code, r²SCAN single point with density of states (7 atoms, 8×8×8 k-mesh, 14×14×14 k-mesh for the density of states): 31 s on 16 vCPUs (AMD EPYC)."]}}